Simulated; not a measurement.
{"formula": "Hf4MoPd", "space_group": "P4/mmm", "property": "relaxed structure and formation energy", "method": {"name": "r²SCAN", "program": "dft", "known_error": "On alloys and other crystals with few anions or none in our tests, it missed measured formation enthalpies by 0.05 eV per atom and volumes by 1.5% on average. Its competing phases and elements may have used any of our builds. Put on one zero, their energies agreed within 0.13 meV per atom in nine of ten, but about one magnetic run in fifty ended in another state."}, "notes": ["A learned potential took the relaxation's first steps, and DFT finished it. No distortion of lower symmetry was looked for, except any that an order of spins or orbitals brings, so the crystal may be unstable against one.", "The values with spin–orbit coupling rest on a further run, with no atom moved. All the others leave it out.", "The hull is built from a list of measured and predicted phases of these elements, in the same method. Most of those were relaxed by a learned potential and then loosely by DFT, which in a few left the potential's cell as it was.", "In our tests the cohesive energies of 22 transition metals missed by 0.4 eV per atom on average, and a compound carries its elements' errors in proportion.", "The states at the Fermi level are averaged over about 0.1 eV.", "A label such as Hf1 counts that element's sites, in the structure's order.", "The formation energy is relative to hcp Hf, bcc Mo and fcc Pd (ferromagnetic in r²SCAN, unlike the real metal; the moments lower that metal by about 10 meV per Pd atom).", "Our list of phases has no other structure of this formula, so none was compared."], "values": {"formation_energy_eV_per_atom": -0.212, "energy_above_hull_meV_per_atom": 90, "cohesive_energy_eV_per_atom": 6.08, "band_gap_eV": 0.0, "states_at_fermi_level_per_eV_per_atom": 1.16, "unenhanced_sommerfeld_coefficient_mJ_per_K2_per_mol_of_atoms": 2.73, "density_g_per_cm3": 13.18, "volume_Å3_per_atom": 19.25, "magnetic_order": "none", "formation_energy_with_spin_orbit_eV_per_atom": -0.216, "band_gap_with_spin_orbit_eV": 0.0, "states_at_fermi_level_with_spin_orbit_per_eV_per_atom": 1.11, "dimensions_of_bonding": 3, "is_polar": false, "nearest_neighbours_Å": {"Hf–Mo": 2.84, "Hf–Pd": 2.88}, "neighbours": {"Hf1": "4 Pd at 2.88 Å, 9 Hf (4 at 3.07, 1 at 3.27 and 4 at 3.35 Å) and 1 Mo at 3.52 Å", "Hf2": "4 Mo at 2.84 Å and 9 Hf (4 at 3.07, 1 at 3.15 and 4 at 3.35 Å)", "Mo": "10 Hf (8 at 2.84 and 2 at 3.52 Å) and 4 Mo at 3.35 Å", "Pd": "8 Hf at 2.88 Å and 4 Pd at 3.35 Å"}, "lowest_mixture_of_other_formulas": [{"formula": "Hf2MoPd", "space_group": "P4/mmm", "share_of_atoms": 0.667, "formation_energy_eV_per_atom": -0.454, "structure_is_from": "OQMD"}, {"formula": "Hf", "share_of_atoms": 0.333}], "energy_above_that_mixture_meV_per_atom": 90}, "structure": {"cell": {"a": 3.346, "c": 10.313}, "sites": [["Hf", "2g", 0, 0, 0.3414], ["Hf", "2h", 0.5, 0.5, 0.1525], ["Mo", "1a", 0, 0, 0], ["Pd", "1d", 0.5, 0.5, 0.5]], "relaxed_in": "r²SCAN", "before_relaxation": {"source": "a calculated one from the Alexandria database", "space_group": "P4/mmm", "cell": {"a": 3.359, "c": 10.328}, "sites": [["Hf", "2g", 0, 0, 0.3406], ["Hf", "2h", 0.5, 0.5, 0.1536], ["Mo", "1a", 0, 0, 0], ["Pd", "1d", 0.5, 0.5, 0.5]]}}, "notes_on_the_results": {"notes": ["No lower state came from starting with parallel or opposed spins. The first, coarse run had moments, which died in the relaxation."]}, "run_times": {"relaxation_and_ground_state": ["The learned potential PET-MAD, first guess at the structure, which DFT may not use (6 atoms): 16 s on 4 vCPUs (Intel Xeon).", "r²SCAN single point, 19 runs: from 9 s (6 atoms, 288 k-points, light settings) to 49 s (12 atoms, 144 k-points, spin-polarised, light settings) on 4 vCPUs, summing to 7.0 min.", "r²SCAN relaxation, 2 runs (6 atoms, 324 k-points, spin-polarised, 6 steps): 16 to 17 s each on 16 vCPUs (AMD EPYC).", "r²SCAN single point with band energies (6 atoms, 392 k-points, bands at 196 k-points): 20 s on 4 vCPUs (AMD EPYC).", "r²SCAN single point with density of states (6 atoms, 144 k-points, 1,152-point k-mesh for the density of states): 14 s on 4 vCPUs (AMD EPYC).", "r²SCAN+SOC single point with density of states (6 atoms, 144 k-points, 1,152-point k-mesh for the density of states): 26 s on 16 vCPUs (Intel Xeon).", "Together these used 47 vCPU-minutes."]}}